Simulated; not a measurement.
{"formula": "KCOF3", "space_group": "P2_1/c", "property": "band gap", "method": {"name": "HSE06, without phonons or spin–orbit coupling, but for the values that name the coupling", "program": "dft"}, "notes": ["Coordinates of k are in the reciprocal axes of the conventional cell."], "structure": {"cell": {"a": 5.53, "b": 7.068, "c": 8.42, "beta": 91.02}, "sites": [["K", "4e", 0.228, 0.1548, 0.1738], ["C", "4e", 0.2379, 0.6979, 0.0765], ["O", "4e", 0.0558, 0.705, 0.5892], ["F", "4e", 0.277, 0.5586, 0.1948], ["F", "4e", 0.2629, 0.5955, 0.9358], ["F", "4e", 0.463, 0.7005, 0.5848]], "relaxed_in": "r²SCAN", "starting_structure": "a calculated one from the Materials Project"}, "values": {"band_gap_eV": 8.63, "gap_type": "direct", "valence_top_at": "Γ", "conduction_bottom_at": "Γ", "least_direct_gap_eV": 8.63, "band_gap_with_spin_orbit_eV": 8.63}, "ground_state": {"method": "r²SCAN", "program": "dft", "energy_above_hull_meV_per_atom": 7, "band_gap_eV": 7.46, "magnetic_order": "none"}, "notes_on_the_results": {"notes": ["The valence bands are as high at the zone-boundary point k = (0, 0.5, 0), to within 0.01 eV.", "Spin–orbit coupling doesn't change the gap in r²SCAN on this structure, and so is taken not to change HSE06's."], "on_the_method": {"known_error": "In our tests on 19 crystals other than halides to which it gave over 6 eV, HSE06 missed the measured gap, mostly an edge of absorption, by 0.65 eV on average, and was usually too narrow."}}, "run_times": {"this_property": ["HSE06 single point with band energies (24 atoms, 24 k-points, bands at 4 k-points): 15 s on 16 vCPUs (Intel Xeon).", "r²SCAN+SOC single point with band energies (24 atoms, 36 k-points, with a search for the band edges over many further k-points): 11 s on 16 vCPUs (AMD EPYC).", "Together these used 6.9 vCPU-minutes.", "Of these, the runs added for a study of the band edges with spin–orbit coupling (methods run: r²SCAN+SOC) used 2.9 vCPU-minutes.", "A calculation may also rest on runs that weren't added for it."]}}